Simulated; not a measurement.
{"formula": "Nb3Fe8Al", "space_group": "P3m1", "property": "Bader charges", "method": {"name": "r²SCAN, with Bader's analysis of the density", "program": "our DFT code", "known_error": "In our tests on over 100 crystals, our DFT code's and VASP's mean charges of an element differed by 0.01 e in the median, and by about 0.3 e at most, in perchlorates, where our DFT code's match a calculation with all the electrons."}, "notes": ["Sites are numbered by element in the order of the structure's list, and are given only where an element's atoms differ by 0.05 e or more.", "A Bader charge is not an oxidation state: in a salt it's usually smaller, and in an alloy it also counts how the atoms share the space.", "Our own script averages the atoms' charges, and gives any maximum of the density on a bond between two like atoms of a non-metal or metalloid to those atoms.", "Electrons between the atoms, as in an electride, count as an atom's unless the density has a maximum there.", "The remaining notes are on the crystal's structure and ground state.", "r²SCAN puts the magnetic metals Cr, Fe and Co too low in energy beside many of their compounds, so one that has been made can seem unstable, most of all where that element is among its competing phases.", "r²SCAN can give a metal moments that are too large, or that the real one lacks, and can choose the wrong order."], "caution": "The crystal's structure or ground state is in some doubt; see the notes after the results.", "values": {"mean_charges_e": {"Nb": 0.88, "Fe": -0.45, "Al": 0.93}, "charges_of_unlike_sites_e": {"Fe1": -0.39, "Fe2": -0.47, "Fe3": -0.46, "Fe4": -0.45}, "mean_basin_volumes_Å3": {"Nb": 14.9, "Fe": 13.1, "Al": 10.8}}, "structure": {"cell": {"a": 4.849, "c": 7.88}, "sites": [["Nb", "1a", 0, 0, 0], ["Nb", "1a", 0, 0, 0.3851], ["Nb", "1b", "1/3", "2/3", 0.5072], ["Fe", "1c", "2/3", "1/3", 0.4424], ["Fe", "1c", "2/3", "1/3", 0.942], ["Fe", "3d", 0.4972, 0.5028, 0.192], ["Fe", "3d", 0.8347, 0.1653, 0.6945], ["Al", "1b", "1/3", "2/3", 0.8828]], "relaxed_in": "r²SCAN", "starting_structure": "a calculated one from the Materials Project"}, "ground_state": {"method": "r²SCAN", "program": "our DFT code", "energy_above_hull_meV_per_atom": 42, "magnetic_order": "ferrimagnetic", "kind_of_order_is_decided_in_this_method": false}, "notes_on_the_results": {"notes": ["The remaining notes are on the crystal's structure and ground state.", "The magnetic order is undecided, since the lowest states are too close to rank with confidence."]}, "run_times": {"this_property": ["Our DFT code, r²SCAN single point with Bader charges (12 atoms, 800 k-points, spin-polarised): 73 s on 16 vCPUs (AMD EPYC)."]}}